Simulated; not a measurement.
{"formula": "CsCaInBr6", "space_group": "P312", "property": "band gap", "method": {"name": "HSE06, without phonons or spin–orbit coupling, but for the values that name the coupling", "program": "dft"}, "notes": ["HSE06's band edges were sought on its k-mesh, at points where the ground state's bands lie at or near their edges, and where its own levels pointed to a narrower gap. So a place that symmetry doesn't fix is usually taken from those bands, and is only rough.", "The change that spin–orbit coupling makes to the gap is from HSE06 made self-consistent with it.", "Coordinates of k are in the reciprocal axes of the conventional cell."], "values": {"band_gap_eV": 4.12, "gap_type": "indirect, but nearly direct", "valence_top_at": "near k = (0, 0, 0.33)", "conduction_bottom_at": "Γ", "least_direct_gap_eV": 4.13, "least_direct_gap_at": "Γ", "band_gap_with_spin_orbit_eV": 3.96, "gap_type_with_spin_orbit": "direct", "valence_top_with_spin_orbit_at": "Γ", "least_direct_gap_with_spin_orbit_eV": 3.96}, "structure": {"cell": {"a": 7.197, "c": 7.959}, "sites": [["Cs", "1a", 0, 0, 0], ["Ca", "1d", "1/3", "2/3", 0.5], ["In", "1f", "2/3", "1/3", 0.5], ["Br", "6l", 0.3762, 0.0197, 0.6992]], "relaxed_in": "r²SCAN+rVV10", "starting_structure": "a calculated one from the Alexandria database"}, "ground_state": {"method": "r²SCAN+rVV10", "program": "dft", "energy_above_hull_meV_per_atom": 48, "band_gap_eV": 3.42, "magnetic_order": "none"}, "notes_on_the_results": {"notes": ["At their nearest, the two edges' k-points lie 0.26 Å⁻¹ apart."], "on_the_method": {"known_error": "In our tests on ten ionic halides to which it gave 4 to 6 eV, HSE06 was 1.1 to 2.6 eV narrower than the measured band gap."}}, "run_times": {"this_property": ["HSE06 single point with band energies, 2 runs (9 atoms): 18 s (12 k-points, bands at 3 k-points) and 31 s (3×3×3 k-mesh, bands at 4 k-points) on 16 vCPUs (Intel Xeon).", "r²SCAN+SOC single point with band energies (9 atoms, 3×3×3 k-mesh, with a search for the band edges over many further k-points): 19 s on 16 vCPUs (AMD EPYC).", "HSE06+SOC single point with band energies (9 atoms, 12 k-points, bands at 2 k-points): 2.2 min on 16 vCPUs (Intel Xeon).", "r²SCAN single point, 2 runs (9 atoms): 9 s (48 k-points) and 10 s (150 k-points) on 4 vCPUs (AMD EPYC).", "r²SCAN single point with band energies, 2 runs (9 atoms, 48 k-points): 8 s (bands at 11 k-points) and 15 s (bands at 33 k-points) on 4 vCPUs (AMD EPYC).", "Together these used 56 vCPU-minutes."]}}